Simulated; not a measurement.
{"formula": "Ho6WO12", "space_group": "R-3", "property": "elastic stiffness", "method": {"name": "r²SCAN, from the stresses under strains of about 1% with the atoms relaxed, at 0 K", "program": "our DFT code", "known_error": "In our tests of r²SCAN on semiconductors and insulators without moments, the bulk modulus was typically 6% from the measured one (167 crystals), and the shear modulus 4%, mostly too high (57)."}, "notes": ["The constants are the independent ones, in Voigt's notation, with x along a and y in the plane of a and b.", "The first three moduli are a polycrystal's, as Hill's means of Reuss's and Voigt's bounds, and they give the sound speeds and the Debye temperature. The hydrostatic bulk modulus is a single crystal's, in the limit of zero pressure. The minimum conductivity is Cahill's estimate of what vibrations alone would carry in the same solid fully disordered, at high temperature, and isn't the crystal's.", "An elastically stable crystal can still have unstable vibrations.", "With 4f held in the core, any softening from those electrons' order or their response to a strain is left out. In our tests on 19 such crystals of trivalent lanthanides, eight of them elements, the bulk modulus was typically 4% from the measured one.", "The values leave out spin–orbit coupling.", "The remaining notes are on the crystal's structure and ground state.", "Ho is calculated as trivalent, with its 4f electrons held in the core, so their moment and levels are left out. Its PAW file is pslibrary's, regenerated with an added f projector that was set by agreement with VASP.", "The gap in r²SCAN is usually too narrow, but the 4f levels that are left out, above all Pr's and Tb's, can really lie inside a wide gap, and make the real one narrower still.", "With spin–orbit coupling a gap in r²SCAN is usually too narrow, so it needn't be nearer the real one than the gap without.", "The ground state's values with spin–orbit coupling are our DFT code's without it, plus the changes that VASP finds in r²SCAN, since our DFT code can't add it with our PAW files that hold 4f electrons in the core."], "caution": "The crystal's structure or ground state is in some doubt; see the notes after the results.", "structure": {"cell": {"a": 9.699, "c": 9.251}, "sites": [["Ho", "18f", 0.0416, 0.2547, 0.643], ["W", "3a", 0, 0, 0], ["O", "18f", 0.0323, 0.2227, 0.3999], ["O", "18f", 0.037, 0.1835, 0.8872]], "relaxed_in": "r²SCAN", "starting_structure": "a measured one from the Crystallography Open Database"}, "values": {"bulk_modulus_GPa": 164, "shear_modulus_GPa": 76.2, "young_modulus_GPa": 198, "poisson_ratio": 0.3, "elastically_stable": true, "elastic_constants_GPa": {"C11": 261, "C12": 131, "C13": 102, "C33": 287, "C44": 82.8, "C14": -7.9, "C15": 7.7}, "density_g_per_cm3": 9.03, "hydrostatic_bulk_modulus_GPa": 164, "bulk_modulus_bounds_GPa": [164, 164], "shear_modulus_bounds_GPa": [74.7, 77.8], "universal_anisotropy_index": 0.2, "bulk_over_shear_modulus": 2.15, "young_moduli_along_x_y_z_GPa": [182, 182, 234], "linear_compressibilities_along_x_y_z_per_TPa": [2.02, 2.02, 2.05], "longitudinal_sound_speed_km_per_s": 5.43, "transverse_sound_speed_km_per_s": 2.91, "mean_sound_speed_km_per_s": 3.25, "debye_temperature_K": 409, "minimum_lattice_thermal_conductivity_W_per_m_K": 1.1}, "ground_state": {"method": "r²SCAN", "program": "our DFT code", "energy_above_hull_meV_per_atom": 0, "magnetic_order_without_4f_moments": "none"}, "notes_on_the_results": {"notes": ["The remaining notes are on the crystal's structure and ground state.", "The ground state's band edges weren't searched for again with spin–orbit coupling, so its gap with that may be too wide."]}, "run_times": {"this_property": ["Our DFT code, r²SCAN relaxation in a fixed cell for the elastic constants, 5 runs (19 atoms, 100 k-points): from 13 s (4 steps) to 36 s (5 steps) on 16 vCPUs (AMD EPYC), summing to 2.2 min."]}}